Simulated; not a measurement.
{"formula": "Ca5Ge4", "space_group": "C2/m", "property": "Bader charges", "method": {"name": "r²SCAN, with Bader's analysis of the density", "program": "our DFT code", "known_error": "In our tests on over 100 crystals, our DFT code's and VASP's mean charges of an element differed by 0.01 e in the median, and by about 0.3 e at most, in perchlorates, where our DFT code's match a calculation with all the electrons."}, "notes": ["Sites are numbered by element in the order of the structure's list, and are given only where an element's atoms differ by 0.05 e or more.", "A Bader charge is not an oxidation state: in a salt it's usually smaller, and in an alloy it also counts how the atoms share the space.", "Our own script averages the atoms' charges, and gives any maximum of the density on a bond between two like atoms of a non-metal or metalloid to those atoms.", "Electrons between the atoms, as in an electride, count as an atom's unless the density has a maximum there."], "values": {"mean_charges_e": {"Ca": 1.32, "Ge": -1.65}, "charges_of_unlike_sites_e": {"Ca1": 1.27, "Ca2": 1.35, "Ca3": 1.33, "Ge1": -1.39, "Ge2": -1.92}, "mean_basin_volumes_Å3": {"Ca": 15.8, "Ge": 38.1}}, "structure": {"cell": {"a": 10.749, "b": 4.591, "c": 10.063, "beta": 111.37}, "sites": [["Ca", "2a", 0, 0, 0], ["Ca", "4i", 0.0989, 0, 0.3946], ["Ca", "4i", 0.241, 0, 0.8228], ["Ge", "4i", 0.3867, 0, 0.3901], ["Ge", "4i", 0.4519, 0, 0.1676]], "relaxed_in": "r²SCAN", "starting_structure": "a calculated one from the Alexandria database"}, "ground_state": {"method": "r²SCAN", "program": "our DFT code", "energy_above_hull_meV_per_atom": 30, "magnetic_order": "none"}, "run_times": {"this_property": ["Our DFT code, r²SCAN single point with Bader charges (9 atoms, 480 k-points): 13 s on 16 vCPUs (AMD EPYC)."]}}